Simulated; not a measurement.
{"formula": "Mg3BN3", "space_group": "P6_3/mmc", "property": "point defect", "of": {"defect": "interstitial H"}, "method": {"name": "HSE06 supercell at one k-point, with the atoms held where r²SCAN left them after a search in PBEsol, and corrected for its size", "program": "VASP 6.6.1, with our DFT code for the band gap and the permittivities, and pydefect 0.10.1 for the correction", "known_error": "Hydrogen's levels were 0.09 eV from measured ones on average in eight semiconductors."}, "notes": ["Charges from +1 to −1 were calculated, in a supercell of 126 atoms whose images lie 10.6 Å apart. There, at one mean-value k-point, away from Γ, VASP relaxed twelve defect structures with PBEsol, and then, with r²SCAN, the best at each charge that the defect held. A relaxation stops, often at its first step in the second functional, once it is predicted to gain under 4 meV more in the first or 8 meV in the second, and that gain is counted. One that runs out of steps may have up to 50 meV left. The size correction (after Kumagai and Oba) uses a static permittivity of 6.3 to 13.6 by axis.", "Only its likeliest places were calculated, so a lower one may have been missed. Only the nearest neighbours are listed, so longer bonds may be left out.", "The remaining notes are on the crystal's structure and ground state.", "The gap in r²SCAN is typically 20 to 30% too narrow, by our tests."], "caution": "Some of these results are doubtful; see the notes after them.", "values": {"host_band_gap_eV": 2.53, "stable_charges": [1, -1], "transition_levels": [{"charges": "+1/-1", "above_valence_band_eV": 2.18, "below_conduction_band_eV": 0.36}]}, "structure": {"cell": {"a": 3.535, "c": 16.006}, "sites": [["Mg", "2b", 0, 0, 0.25], ["Mg", "4f", "1/3", "2/3", 0.1227], ["B", "2a", 0, 0, 0], ["N", "2c", "1/3", "2/3", 0.25], ["N", "4e", 0, 0, 0.0837]], "relaxed_in": "r²SCAN", "starting_structure": "a measured one from the Crystallography Open Database"}, "ground_state": {"method": "r²SCAN", "program": "our DFT code", "energy_above_hull_meV_per_atom": 16, "magnetic_order": "none"}, "notes_on_the_results": {"notes": ["VASP then ran HSE06 on two of the defect's structures and on the perfect cell, with the atoms held. Those are the states that were stable in r²SCAN or might become so, and the hybrid hasn't tested any other charge. The valence-band top is the perfect cell's highest level, moved by r²SCAN's step from its k-point to the true top, and the gap of 2.5 eV is HSE06's by our DFT code.", "As the Fermi level rises through the gap, the defect's charge goes from +1 to −1. (+1/−1) lies 2.18 eV above the valence-band top and 0.36 eV below the conduction-band bottom. It takes more than one electron at once (negative U), and there the charge 0 lies 0.29 eV higher by a hydrogen-like estimate.", "Counting from the valence-band top, the study from r²SCAN's energies, in the same gap, has (+1/−1) at 2.15 eV.", "At a charge of +1, it has 1 N at 1.03 Å. At a charge of −1, it has 1 B at 1.28 Å and 1 Mg at 1.95 Å.", "HSE06 often makes so wide a gap too narrow, by a few tenths of an eV or, in the widest, by over 2 eV, so levels may lie further from one edge or both than is given, and one just inside the true gap may be missed.", "The remaining notes are on the crystal's structure and ground state.", "Only estimates put some other structures of this formula higher, so one may still be lower. They rest partly on a stored DFT result in our DFT code's r²SCAN+rVV10, shifted by a fit to the scale of our DFT code's r²SCAN, and partly on a structure that a learned potential relaxed, and DFT didn't."]}, "run_times": {"this_property": ["Our DFT code, r²SCAN single point (14 atoms, 98 k-points): 6 s on 4 vCPUs (AMD EPYC).", "Our DFT code, HSE06 single point (14 atoms, 98 k-points): 17 s on 16 vCPUs (AMD EPYC).", "Our DFT code, r²SCAN single point with band energies (14 atoms, 128 k-points, bands at 4 k-points): 8 s on 4 vCPUs (AMD EPYC).", "Our DFT code, r²SCAN DFPT Γ-point phonons, permittivity and Born charges with their ground state (14 atoms, 128 k-points, further k-points of its own for the field's response): 18 s on 16 vCPUs (AMD EPYC).", "pydefect, finite-size charge corrections, 14 runs: 2 to 4 s each on 4 vCPUs (AMD EPYC), summing to 40 s.", "Its runs, timed or not, include those on the perfect crystal, and the semilocal search for the defect's structures."]}}